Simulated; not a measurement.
{"formula": "Sb2Se3", "space_group": "Pnma", "property": "the optical frequencies, with the atoms that move in each", "method": {"name": "lattice dynamics at Γ, starting from the crystal as relaxed in r²SCAN", "program": "our DFT code", "run_in": "r²SCAN", "as_run": ["Our DFT code calculated the vibrations at Γ by perturbation theory in r²SCAN, for the relaxed crystal."], "in_general": "The harmonic frequencies at the zone centre of the primitive cell are calculated in the ground state's own method and magnetic order, for a metal or an insulator. They leave out the longitudinal shift, anharmonicity and the rest of the zone, so they can't show that a crystal is stable. Against 15 or more crystals' measurements, r²SCAN's and HSE06's highest frequency was typically 2 or 3% off, more if soft. Our DFT code gives the force constants, or VASP the forces on displaced atoms, from which our own scripts take them. The scripts impose the crystal's symmetry and the acoustic sum rule, and find the modes."}, "notes": ["Our DFT code calculated the vibrations at Γ by perturbation theory in r²SCAN, for the relaxed crystal."], "caution": "Some of these results are doubtful; see the notes after them.", "values": {"lowest_optical_vibration_at_Γ_in_cm⁻¹": 14, "highest_vibration_at_Γ_without_the_longitudinal_shift_in_cm⁻¹": 234}, "structure": {"cell": {"a": 12.463, "b": 3.999, "c": 11.769}, "sites": [["Sb", "4c", 0.0376, 0.25, 0.1705], ["Sb", "4c", 0.3611, 0.25, 0.9631], ["Se", "4c", 0.0505, 0.25, 0.6269], ["Se", "4c", 0.2052, 0.25, 0.3097], ["Se", "4c", 0.3718, 0.25, 0.5538]], "relaxed_in": "r²SCAN", "starting_structure": "a measured one from the Crystallography Open Database"}, "notes_on_the_results": {"notes": ["Optical vibrations at Γ in cm⁻¹, each with the element that has the largest share of its kinetic energy: 14 (57% Sb), 25 (54% Se), 29 (53% Sb), 36 (67% Sb), 40 (70% Sb), 41 (91% Sb), 42 (91% Sb), 44 (82% Sb), 44 (59% Se), 46 (80% Sb), 49 (51% Se), 50 (72% Sb), 50 (73% Sb), 58 (62% Sb), 58 (65% Sb), 64 (60% Sb), 66 (56% Sb), 79 (62% Se), 81 (67% Se), 84 (54% Se), 85 (63% Se), 86 (71% Se), 88 (66% Se), 89 (60% Se), 92 (59% Sb), 96 (61% Se), 99 (59% Se), 108 (99% Se), 110 (99% Se), 112 (96% Se), 113 (95% Se), 122 (99% Se), 122 (99% Se), 126 (89% Se), 127 (90% Se), 131 (90% Se), 132 (90% Se), 149 (70% Se), 150 (71% Se), 152 (74% Se), 152 (75% Se), 161 (78% Se), 162 (78% Se), 171 (69% Se), 171 (69% Se), 187 (51% Se), 188 (53% Se), 193 (71% Se), 196 (71% Se), 199 (66% Se), 207 (65% Se), 209 (59% Se), 212 (63% Se), 216 (60% Se), 216 (58% Se), 229 (56% Se), 234 (58% Se). In a polar crystal these are the transverse frequencies.", "The lowest frequency is too near zero to tell whether the crystal would distort, since for such a vibration a real one under 20 cm⁻¹ can't be told from an imaginary one.", "Each element's frequency in cm⁻¹, if one of its atoms moved in every primitive cell, all in step, with the other atoms held, as a root mean square over sites and directions: Sb 116 and Se 135. That leaves out the forces between an atom and its own copies, the nearest 4.0 Å away, so an atom that moved alone could be far faster. The root mean square of all the frequencies at Γ, with the three acoustic ones as zero, is 128 cm⁻¹."], "on_the_method": {"caveats": ["The lowest frequency is too near zero to tell whether the crystal would distort, since for such a vibration a real one under 20 cm⁻¹ can't be told from an imaginary one."]}}, "run_times": {"this_calculation": ["Our DFT code, r²SCAN DFPT Γ-point phonons with their ground state, 2 runs (20 atoms): 15 min (40 k-points) and 97 min (162 k-points) on 16 vCPUs."]}}